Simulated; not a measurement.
{"formula": "MnNi9Sn2", "space_group": "P4/mmm", "property": "electric field gradients and quadrupole couplings", "method": {"name": "r²SCAN", "program": "our DFT code", "known_error": "In our tests on 74 crystals, none a known magnet or with a U, 83 quadrupole couplings lay typically 10% from the measured ones, but small ones can be far off, and in four salts with nearly degenerate d orbitals Fe's Mössbauer splittings were mostly 1.6 to 3 times too large."}, "notes": ["The gradients are for atoms at rest. Vzz is the tensor's principal value of largest size. A coupling is the size of eQVzz/h, for the isotope's tabulated quadrupole moment Q (Stone, IAEA, INDC(NDS)-0833, 2021). A site's number counts its element's sites in the structure's order.", "Spin–orbit coupling is left out, which can move the gradients at and beside Sn. In our tests it moved some heavy elements' by next to nothing, and Bi's in Bi₂Se₃ by over half.", "The gradient at Ni1, Ni2, Ni3 and Ni4 is less sure than the known error says. In our repeats of gradients over 0.3 × 10²¹ V/m² that passed our other checks, our DFT code's and VASP's sizes differed by over a quarter at 17 of 48 sites of Ni and 12 of 44 of Ir, against 4% of all others.", "The gradients are those of the magnetic state, whose order, uneven filling of the orbitals or slight distortion can give a site a gradient or an asymmetry that the structure's symmetry forbids. Where it makes a site's atoms differ, the largest is given. An NQR line leaves out the hyperfine field of that order, which would split it.", "The remaining notes are on the crystal's structure and ground state.", "r²SCAN can give a metal moments that are too large, or that the real one lacks, and can choose the wrong order."], "caution": "Some of these results are doubtful; see the notes after them.", "values": {"sites": {"Mn": {"Vzz_1e21_V_per_m2": 0.41, "asymmetry": 0.0, "Vzz_axis": "along c", "isotope": "55Mn", "quadrupole_coupling_size_MHz": 3.29, "highest_NQR_line_MHz": 0.986}, "Ni1": {"Vzz_1e21_V_per_m2": 1.65, "asymmetry": 0.0, "isotope": "61Ni", "quadrupole_coupling_size_MHz": 6.45, "highest_NQR_line_MHz": 3.22}, "Ni2": {"Vzz_1e21_V_per_m2": -3.63, "asymmetry": 0.03, "isotope": "61Ni", "quadrupole_coupling_size_MHz": 14.2, "highest_NQR_line_MHz": 7.11}, "Ni3": {"Vzz_1e21_V_per_m2": -3.01, "asymmetry": 0.0, "isotope": "61Ni", "quadrupole_coupling_size_MHz": 11.8, "highest_NQR_line_MHz": 5.89}, "Ni4": {"Vzz_1e21_V_per_m2": 0.41, "asymmetry": 0.9, "isotope": "61Ni", "quadrupole_coupling_size_MHz": 1.61, "highest_NQR_line_MHz": 0.908}, "Sn": {"Vzz_1e21_V_per_m2": 0.8, "asymmetry": 0.0}}}, "structure": {"cell": {"a": 3.656, "c": 10.89}, "sites": [["Mn", "1a", 0, 0, 0], ["Ni", "1c", 0.5, 0.5, 0], ["Ni", "2e", 0, 0.5, 0.5], ["Ni", "2h", 0.5, 0.5, 0.331], ["Ni", "4i", 0, 0.5, 0.1564], ["Sn", "2g", 0, 0, 0.3274]], "relaxed_in": "r²SCAN", "starting_structure": "a calculated one from the Alexandria database"}, "ground_state": {"method": "r²SCAN", "program": "our DFT code", "energy_above_hull_meV_per_atom": 22, "magnetic_order": "ferromagnetic", "kind_of_order_is_decided_in_this_method": false}, "notes_on_the_results": {"notes": ["By Löwdin's projections, Mn's d orbitals hold 5.68 electrons, and dxy + dx²−y² − (dxz + dyz)/2 − dz² is 0.00, with z along the axis of Vzz. These counts move charge from anions to cations, so they compare only between sites with like neighbours, and to about 0.03 electron. A positive imbalance makes Vzz more positive, but uneven p orbitals, which aren't counted, often outweigh it.", "At Ni1, Ni2, Ni3, Ni4 and Sn, a coarser mesh of k-points may change the gradient by up to a quarter, or by 0.04 × 10²¹ V/m² where it is small.", "Where the asymmetry is near 1, Vzz's sign and axis say little.", "The remaining notes are on the crystal's structure and ground state.", "The magnetic order is undecided, since the lowest states are too close to rank with confidence."]}, "run_times": {"this_property": ["Our DFT code, r²SCAN single point with electric field gradients, 2 runs (12 atoms, spin-polarised): 41 s (588 k-points) and 81 s (1,296 k-points) on 16 vCPUs (AMD EPYC).", "Our DFT code, r²SCAN single point (12 atoms, 784 k-points, spin-polarised): 66 s on 16 vCPUs (AMD EPYC).", "Together these used 50 vCPU-minutes."]}}